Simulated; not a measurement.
{"formula": "SrPt2Zn5", "space_group": "Immm", "property": "electric field gradients and quadrupole couplings", "method": {"name": "r²SCAN", "program": "dft", "known_error": "These runs use's own PAW data, which differ from the ground state's."}, "notes": ["The gradients are for atoms at rest. Vzz is the tensor's principal value of largest size. A coupling is the size of eQVzz/h, for the isotope's tabulated quadrupole moment Q (Stone, IAEA, INDC(NDS)-0833, 2021). A site's number counts its element's sites in the structure's order.", "Spin–orbit coupling is left out, which can move the gradients at and beside Pt. In our tests it moved some heavy elements' by next to nothing, and Bi's in Bi₂Se₃ by over half.", "We haven't compared a gradient at Pt with measurement, so the known error doesn't cover it."], "caution": "Some of these results are doubtful; see the notes after them.", "values": {"sites": {"Sr": {"Vzz_1e21_V_per_m2": 7.87, "asymmetry": 0.12, "isotope": "87Sr", "quadrupole_coupling_size_MHz": 58.0, "highest_NQR_line_MHz": 9.66}, "Pt": {"Vzz_1e21_V_per_m2": 8.7, "asymmetry": 0.87, "Vzz_axis": "along a"}, "Zn1": {"Vzz_1e21_V_per_m2": -11.1, "asymmetry": 0.05, "isotope": "67Zn", "quadrupole_coupling_size_MHz": 32.8, "highest_NQR_line_MHz": 9.82}, "Zn2": {"Vzz_1e21_V_per_m2": 4.78, "asymmetry": 0.84, "isotope": "67Zn", "quadrupole_coupling_size_MHz": 14.1, "highest_NQR_line_MHz": 3.83}}}, "structure": {"cell": {"a": 4.068, "b": 7.349, "c": 9.974}, "sites": [["Sr", "2a", 0, 0, 0], ["Pt", "4j", 0.5, 0, 0.2534], ["Zn", "2d", 0.5, 0, 0.5], ["Zn", "8l", 0, 0.1841, 0.3461]], "relaxed_in": "r²SCAN", "starting_structure": "a calculated one from the Alexandria database"}, "ground_state": {"method": "r²SCAN", "program": "dft", "energy_above_hull_meV_per_atom": 68, "magnetic_order": "none"}, "notes_on_the_results": {"notes": ["By Löwdin's projections in the DFT code, Pt's d orbitals hold 9.37 electrons, and dxy + dx²−y² − (dxz + dyz)/2 − dz² is −0.02, with z along the axis of Vzz. These counts move charge from anions to cations, so they compare only between sites with like neighbours, and to about 0.03 electron. A positive imbalance makes Vzz more positive, but uneven p orbitals, which aren't counted, often outweigh it.", "The gradient at Pt is what is left of large parts that cancel.", "At Sr, Zn1 and Zn2, a coarser mesh of k-points may change the gradient by up to a quarter, or by 0.04 × 10²¹ V/m² where it is small.", "Where the asymmetry is near 1, Vzz's sign and axis say little."]}, "run_times": {"this_property": ["r²SCAN single point with electric field gradients (8 atoms, 2,880 k-points): 2.0 min on 4 vCPUs (Intel Xeon).", "r²SCAN single point with electric field gradients on a coarser k-mesh as a check (8 atoms, 1,536 k-points): 71 s on 4 vCPUs (Intel Xeon).", "r²SCAN single point (8 atoms, 576 k-points): 29 s on 4 vCPUs (AMD EPYC).", "Together these used 15 vCPU-minutes."]}}